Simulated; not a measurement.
{"formula": "Ag2ZnGeS4", "space_group": "Pmn2_1", "property": "pair of antisites", "of": {"defect": "Ag and Zn on each other's sites", "charge": 0}, "method": {"name": "r²SCAN supercell, relaxed in a fixed cell", "program": "dft", "known_error": "It wasn't checked against measurement; in our tests larger cells changed it by up to 0.52 eV, and may change it by more where the two atoms aren't neighbours or leave their sites."}, "notes": ["Two nearby atoms of unlike elements, from among Ag, Ge and Zn, were exchanged in a supercell of 64 atoms that repeats every 12.2 Å, and all atoms were relaxed in the fixed cell.", "Only the neutral defect was calculated, though in a crystal with a gap a charged one may cost less.", "The remaining notes are on the crystal's structure and ground state.", "r²SCAN puts Cu's and Ag's filled d levels too high, so such a compound's gap is typically 0.6 to 1.1 eV too narrow, and can close."], "caution": "The crystal's structure or ground state is in some doubt; see the notes after the results.", "values": {"energy_to_exchange_two_nearby_atoms_eV": 0.44}, "structure": {"cell": {"a": 7.454, "b": 7.086, "c": 6.503}, "sites": [["Ag", "4b", 0.242, 0.1668, 0], ["Zn", "2a", 0, 0.3572, 0.4791], ["Ge", "2a", 0, 0.6607, 0.9846], ["S", "2a", 0, 0.3774, 0.8408], ["S", "2a", 0, 0.6516, 0.3269], ["S", "4b", 0.2446, 0.823, 0.8866]], "relaxed_in": "r²SCAN", "starting_structure": "a calculated one from the Alexandria database"}, "ground_state": {"method": "r²SCAN", "program": "dft", "energy_above_hull_meV_per_atom": 13, "magnetic_order": "none"}, "notes_on_the_results": {"notes": ["The cheapest pair is Ag–Zn (3.89 Å), whose exchange takes 0.44 eV.", "The mean distance to the atoms that were nearest to each site goes from 2.55 to 2.39 Å with Zn on Ag's site (4 S) and from 2.35 to 2.53 Å with Ag on Zn's site (4 S).", "The crystal's gap in r²SCAN is 1.20 eV, and the swap leaves no level deep in it, and no free electrons or holes.", "A learned potential (PET-OMat) gave DFT its first guesses, and found no other low minimum by pushing the atoms around this pair, leaving aside any in which it goes back. Also relaxed: Ag–Zn (4.18 Å), at the same energy; Ag–Zn (4.07 Å), 0.01 eV higher; Ag–Zn (3.84 Å), 0.02 eV higher; Ge–Zn (3.87 Å), 0.98 eV higher; Ge–Zn (3.93 Å), 0.99 eV higher; Ge–Zn (3.73 Å), 1.01 eV higher. Further pairs were relaxed only with that potential, which puts Ag–Ge (4.05 Å), Ag–Ge (3.89 Å), Ag–Ge (3.94 Å) and Ag–Ge (4.01 Å) higher, though it can misrank them.", "The remaining notes are on the crystal's structure and ground state.", "The crystal lies 13 meV per atom above another structure of this formula, one from the Materials Project in space group I-4."]}, "run_times": {"this_property": ["The learned potential PET-OMat, relaxations of a supercell with an antisite pair (64 atoms, 11 defect positions): 57 s on 16 vCPUs (AMD EPYC).", "r²SCAN relaxation in a fixed cell, 8 runs (64 atoms, 4 k-points): from 19 s to 51 s (both of those: 5 steps) on 16 vCPUs, summing to 4.6 min.", "r²SCAN single point, 18 runs (64 atoms): from 22 s (4 k-points, spin-polarised) to 68 s (16 k-points) on 16 vCPUs, summing to 13 min.", "r²SCAN single point, 2 runs (16 atoms): 16 s (16 k-points) and 38 s (64 k-points) on 4 vCPUs (Intel Xeon).", "Together these used 4.9 vCPU-hours.", "Its runs, timed or not, include those on the perfect crystal."]}}